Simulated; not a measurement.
{"formula": "HfNiAu", "space_group": "Cmcm", "property": "orbital make-up of the electronic states", "method": {"name": "r²SCAN, with Löwdin's projections of the states", "program": "our DFT code", "known_error": "In our tests on 61 crystals, our DFT code and VASP agreed within 0.05 eV on a centre and 1 point on a share nine times in ten, but another choice of orbitals often changes a share by 10 to 60% of itself, and typically moves a centre by 0.1 eV, or by 0.3 for an early metal's d and 0.7 for a metal's p."}, "notes": ["Our DFT code projects the states on free atoms' orbitals, made orthogonal by Löwdin's method, and our own script averages over energy, so counts and shares are approximate.", "A shell's centre is the mean energy of the middle 80% of its filled states, over all its element's atoms, and its marks are the means around their 10% and 90% points. Its count includes its share of the bonds, so a formally empty shell has one too.", "Energies are from the Fermi level, and states are counted down to −12 eV, or −17 for Hf 5d. A shell may have gaps between its marks, so its centre is a mean and needn't be a level. Weight in a distant band can pull a mark far out, and the centre too.", "Densities of states are of both spins, and are converged to about 5%, except beside narrow peaks and in dips. Those at the Fermi level are averaged over about 0.1 eV, so beside a steep edge they take in its tail.", "The rest of the states lies in shells that aren't named, such as most elements' outer s, or in no orbital, as between the atoms. Most metals' empty p shells aren't projected on, so their neighbours' counts and shares take in part of that weight.", "These states are calculated without spin–orbit coupling, which would split Au 5d and Hf 5d."], "values": {"filled_shells": {"Hf 5d": {"electrons_per_atom": 3.2, "centre_eV": -2.89, "lower_mark_eV": -6.3, "upper_mark_eV": -0.7}, "Ni 3d": {"electrons_per_atom": 8.9, "centre_eV": -1.62, "lower_mark_eV": -2.7, "upper_mark_eV": -1.0}, "Au 5d": {"electrons_per_atom": 9.5, "centre_eV": -5.64, "lower_mark_eV": -6.7, "upper_mark_eV": -3.6}}, "states_at_the_fermi_level_per_eV_per_atom": 0.32, "mean_states_per_eV_per_atom_in_ranges_from_the_fermi_level": {"−1.5 to 0 eV": 1.39, "−0.3 to 0 eV": 0.33, "0 to 0.3 eV": 0.35, "0 to 1.5 eV": 0.37}, "shares_at_the_fermi_level_percent": {"Hf 5d": 42, "Ni 3d": 23, "Au 5d": 4, "the rest": 31}, "states_at_the_fermi_level_per_eV_per_atom_of_its_element": {"Hf 5d": 0.4, "Ni 3d": 0.22, "Au 5d": 0.038}}, "structure": {"cell": {"a": 4.83, "b": 8.378, "c": 4.827}, "sites": [["Hf", "4c", 0, 0.2411, 0.25], ["Ni", "4c", 0, 0.9111, 0.25], ["Au", "4c", 0, 0.5829, 0.25]], "relaxed_in": "r²SCAN", "starting_structure": "a calculated one from the Alexandria database"}, "ground_state": {"method": "r²SCAN", "program": "our DFT code", "energy_above_hull_meV_per_atom": 70, "magnetic_order": "none"}, "notes_on_the_results": {"notes": ["Within 1.5 eV of the Fermi level the density of states, per eV and atom and averaged over about 0.1 eV, is highest (3.89) at −1.35 eV. It stays above half of that from −1.58 to −1.02 eV, which reaches beyond those 1.5 eV. Within 1.5 eV of the Fermi level it is lowest (0.21) at +0.60 eV."]}, "run_times": {"this_property": ["Our DFT code, r²SCAN single point with density of states (6 atoms, 648 k-points, 3,584-point k-mesh for the density of states): 41 s on 16 vCPUs (Intel Xeon)."]}}